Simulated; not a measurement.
{"material": "amorphous SiO₂/largely crystalline HfO₂ with an oxide layer of 50% Al and 50% Dy, at 3.6×10¹⁴ cations/cm²", "family": "thinner and thicker dipole layers between amorphous silica and largely crystalline hafnia", "design": {"dopant": "Al", "codopant": "Dy", "share": 50, "cations": 4}, "added_cations_1e14_per_cm2": {"Al": 1.81, "Dy": 1.81}, "method": "Learned potentials made this structure. NEP89 quenched the two films, and PET-MAD relaxed them, and then, with every mass set to 25 u, melted the middle of the stack at 5000 K, held it at 3200 K for 4.5 ps, cooled it to 1400 K in 9 ps and then to 100 K, and relaxed it. r²SCAN in our DFT code at 500 eV (PAW, Γ point, dipole correction) then relaxed it for up to 12 steps, towards 0.12 eV/Å. Atoms tagged 0 stayed where the potentials put them, and those tagged 2 moved as one body. The undoped stacks' and crystalline oxides' values were calculated beforehand in our DFT code, with the same PAW files. A threshold shift is the vacuum step of a blank, which is the same stack with a layer of HfO₂, less this stack's. The learned potential is poor for open 4f shells, so it melted Y in place of Dy, and only the DFT relaxation tells the two apart. There Dy is trivalent, with its 4f electrons held in the core, so their levels are left out of the gap. The blank's layer has as many cations as this one. What HSE06 adds to the blank is taken from a blank with eight. No cell was tested for whether bonds still join the silica to the hafnia.", "check_against_measurements": "At this dose the method failed its check. With La, Al and Y, mean shifts from the blank were 0.165 V off, where predicting no shift gives 0.166, though the three came out in the measured order. From the stack with no layer, which wasn't the check's zero, they were 0.05 V off. The measured values were interpolated or scaled from other doses, and the other elements and quantities are unchecked at this one. Measured with Al alone, in other stacks: +40 mV for each 10¹⁴/cm² (Suarez-Segovia et al., IEEE Electron Device Letters), and +0.12 V for 0.56 nm of its oxide (Zheng et al., IEEE Transactions on Electron Devices, 2022). Measured with Dy alone, in other stacks: about −0.25 V from a 1 nm cap, of which an unknown share reached the interface (Van Elshocht et al., Journal of Vacuum Science and Technology B 27, 209, 2009).", "limits": "There is no silicon channel, gate metal or fixed charge, and the layer was put at the interface by hand. The potentials have no explicit long-range electrostatics. PET-MAD's energies favour large dipoles more than r²SCAN's do, so it probably exaggerates differences between layers. The slab's free faces can set its gap. The melt's height is fixed by an assumed volume for each oxide, which the added thickness mostly repeats.", "note": "This is one small glass. Its step scatters from glass to glass by 0.6 to 1.2 V, depending on the layer, so only the mean of many is a prediction. A state's shares are as our DFT code divides it among the atoms, and another division would give other shares.", "caution": "Some of these results are doubtful; see the notes after them.", "zero_of_the_shifts": "The blank only adds HfO₂ to HfO₂, which should shift nothing, yet its vacuum step lies 0.21 ± 0.05 V from that of the stack with no layer, for an unknown cause. So the zero of these shifts is unsure by about that much, and those from the blank were mostly more negative than the measured ones. This layer's mean shift is negative from the blank and positive from the stack with no layer, so the calculation doesn't show which way it moves a threshold.", "threshold_shift_of_all_cells_V": {"mean": -0.112, "standard_error": 0.088, "cells": 124, "mean_from_the_stack_with_no_layer": 0.103}, "r2SCAN": {"vacuum_step_hafnia_less_silica_eV": -1.506, "slab_gap_eV": 4.022, "highest_filled_state_shares": {"O": 0.96, "Si": 0.03, "Hf": 0.0, "Dy": 0.0, "Al": 0.01}, "lowest_empty_state_shares": {"O": 0.46, "Si": 0.0, "Hf": 0.54, "Dy": 0.0, "Al": 0.0}, "threshold_shift_V": 0.847, "largest_force_left_eV_per_angstrom": 0.113, "dopants": {"Al": {"effective_coordination_number": 4.25, "oxygen_bond_angstrom": 1.822, "share_of_its_oxygens_on_Si": 0.67, "share_of_its_oxygens_on_Hf": 0.56}, "Dy": {"effective_coordination_number": 4.93, "oxygen_bond_angstrom": 2.286, "share_of_its_oxygens_on_Si": 0.56, "share_of_its_oxygens_on_Hf": 0.56}}, "Si_O_Si_bridges": 42, "oxygens_on_one_Si": 14, "O_O_bonds": 0}, "structure_from_the_learned_potentials": {"cell_angstrom": [10.5, 10.5, 27.0], "elements": "O O Si O O Si O O O O Si Si O Si O O Si Si Si O Si O O O Si Si O O O O Si Si O O O O Si O O O O O Si O Si Si O Si O O O O Si O O O O O O O O Si O Si Si Si O O Si O O O O O Hf O O O O O O Hf Hf Hf Hf O Hf Hf O O O O O O O Hf O Hf O O O O O O Hf O Hf Hf O O Hf O Hf O O O O O Hf Hf Hf O O Hf O O O Hf O O O Hf Hf O O Hf O O O O Hf Hf O O O Dy Dy O Al O Al O O O", "tags": "1001110011011110011100101001010001101000000101000011000101100111111101012112212121111221111122222121122112221122212211111111222211122122121122221111111111", "positions_angstrom": [[10.412, 7.306, 10.027], [4.109, 6.675, 7.308], [1.584, 4.051, 7.831], [8.94, 9.832, 11.934], [6.147, 5.289, 11.414], [10.123, 6.665, 11.502], [2.352, 7.379, 5.554], [8.678, 5.124, 7.448], [4.701, 1.337, 10.638], [8.977, 3.69, 9.578], [1.629, 8.667, 6.275], [7.6, 5.039, 12.131], [4.262, 8.458, 12.156], [0.94, 8.458, 9.432], [9.764, 10.127, 14.227], [1.655, 8.47, 7.901], [7.398, 9.168, 8.364], [3.753, 8.293, 10.644], [8.98, 9.027, 13.301], [4.32, 5.841, 17.989], [3.836, 0.393, 6.133], [2.869, 3.189, 7.363], [3.15, 6.541, 13.967], [0.127, 3.354, 7.667], [1.043, 2.581, 13.096], [7.943, 5.652, 6.084], [7.91, 9.407, 5.264], [0.04, 9.818, 9.677], [6.96, 10.434, 7.444], [0.782, 5.822, 12.203], [5.672, 6.67, 7.728], [6.789, 10.482, 5.823], [5.194, 10.15, 5.583], [2.469, 1.51, 9.607], [4.11, 9.57, 9.704], [5.534, 3.272, 6.489], [9.171, 10.283, 10.432], [0.074, 8.82, 5.787], [6.182, 8.06, 8.423], [6.534, 6.389, 6.396], [7.602, 4.289, 5.212], [2.514, 9.981, 5.881], [3.943, 3.288, 6.133], [4.265, 0.471, 13.269], [9.007, 8.393, 5.99], [5.349, 1.263, 14.345], [3.984, 0.674, 7.738], [2.973, 6.073, 6.302], [8.116, 2.613, 7.114], [3.692, 1.853, 5.379], [0.273, 2.85, 11.647], [1.686, 4.268, 9.416], [9.042, 3.619, 7.962], [3.614, 4.779, 5.479], [7.008, 1.477, 5.179], [4.347, 6.85, 10.16], [8.846, 6.849, 5.437], [8.671, 5.972, 11.362], [8.178, 3.502, 11.992], [8.65, 8.45, 7.588], [5.913, 5.393, 8.696], [3.785, 0.626, 9.362], [9.029, 1.37, 10.458], [9.266, 2.878, 10.944], [4.176, 1.669, 12.135], [5.108, 5.406, 10.157], [7.339, 5.445, 13.661], [4.057, 4.243, 10.613], [7.038, 2.917, 5.948], [7.834, 9.662, 9.784], [1.665, 5.462, 7.053], [6.917, 1.207, 13.951], [0.683, 5.91, 21.815], [8.143, 2.54, 16.294], [1.44, 4.763, 18.043], [8.323, 7.652, 19.806], [5.603, 0.656, 20.001], [1.55, 1.241, 14.002], [8.367, 2.4, 21.761], [4.415, 9.381, 18.133], [0.678, 2.411, 21.82], [8.907, 0.676, 17.676], [3.426, 7.622, 17.638], [4.789, 3.99, 16.942], [1.122, 9.886, 15.27], [0.676, 9.413, 21.821], [7.075, 4.151, 21.388], [6.773, 6.076, 15.446], [9.638, 9.372, 18.143], [5.442, 7.7, 15.192], [9.854, 7.701, 12.861], [6.696, 4.735, 17.119], [8.323, 4.149, 19.803], [8.367, 9.397, 21.767], [5.602, 4.156, 19.998], [1.825, 7.662, 21.392], [0.352, 0.658, 20.004], [4.178, 0.624, 17.085], [3.073, 7.668, 19.805], [4.674, 2.285, 18.134], [2.678, 3.711, 16.853], [8.323, 0.648, 19.808], [5.602, 7.659, 20.0], [0.214, 3.976, 16.665], [8.688, 1.404, 14.769], [0.35, 7.661, 20.005], [4.487, 2.407, 20.287], [7.074, 7.652, 21.391], [7.754, 10.456, 16.251], [2.338, 0.846, 16.464], [1.823, 0.661, 21.395], [8.372, 5.896, 21.761], [9.738, 2.406, 20.29], [1.743, 6.567, 17.449], [5.926, 2.404, 21.815], [3.118, 9.413, 21.766], [2.858, 8.749, 16.051], [9.876, 5.777, 18.254], [9.302, 7.506, 17.204], [3.83, 8.417, 14.074], [8.658, 4.16, 17.392], [5.053, 2.67, 13.092], [7.428, 7.821, 16.644], [1.296, 2.532, 15.731], [3.074, 4.159, 19.802], [3.124, 5.911, 21.756], [3.121, 2.414, 21.764], [9.74, 5.905, 20.289], [0.059, 8.14, 15.795], [10.138, 2.676, 14.116], [8.772, 5.77, 16.02], [9.736, 9.408, 20.293], [7.072, 0.651, 21.392], [9.577, 2.482, 18.315], [5.93, 5.905, 21.812], [4.49, 5.908, 20.284], [5.018, 4.873, 15.16], [0.352, 4.156, 20.004], [4.792, 2.149, 15.635], [10.359, 0.983, 16.238], [1.828, 4.159, 21.39], [4.486, 9.408, 20.291], [5.925, 9.404, 21.819], [3.073, 0.665, 19.809], [2.71, 2.512, 12.03], [0.99, 6.692, 14.176], [3.89, 4.586, 13.267], [1.858, 3.767, 14.038], [6.723, 9.097, 15.532], [5.247, 10.282, 15.406], [2.618, 3.142, 10.285], [2.135, 8.295, 10.51], [7.608, 8.674, 14.025], [1.81, 8.818, 13.759]]}, "structure_after_r2SCAN": {"cell_angstrom": [10.5, 10.5, 27.0], "elements": "O O Si O O Si O O O O Si Si O Si O O Si Si Si O Si O O O Si Si O O O O Si Si O O O O Si O O O O O Si O Si Si O Si O O O O Si O O O O O O O O Si O Si Si Si O O Si O O O O O Hf O O O O O O Hf Hf Hf Hf O Hf Hf O O O O O O O Hf O Hf O O O O O O Hf O Hf Hf O O Hf O Hf O O O O O Hf Hf Hf O O Hf O O O Hf O O O Hf Hf O O Hf O O O O Hf Hf O O O Dy Dy O Al O Al O O O", "tags": "1001110011011110011100101001010001101000000101000011000101100111111101012112212121111221111122222121122112221122212211111111222211122122121122221111111111", "positions_angstrom": [[10.619, 7.206, 10.021], [4.109, 6.675, 7.308], [1.584, 4.051, 7.831], [8.73, 9.344, 11.837], [6.298, 5.189, 11.378], [10.335, 6.573, 11.499], [2.352, 7.379, 5.554], [8.678, 5.124, 7.448], [4.881, 1.296, 10.488], [9.01, 3.415, 9.573], [1.629, 8.667, 6.275], [7.813, 5.028, 12.041], [4.54, 8.5, 12.034], [1.036, 8.439, 9.46], [9.98, 10.095, 13.945], [1.655, 8.47, 7.901], [7.398, 9.168, 8.364], [3.877, 8.287, 10.591], [9.15, 8.851, 13.288], [5.035, 5.932, 17.746], [3.836, 0.393, 6.133], [2.869, 3.189, 7.363], [3.48, 6.55, 13.863], [0.127, 3.354, 7.667], [1.434, 2.53, 12.942], [7.943, 5.652, 6.084], [7.91, 9.407, 5.264], [0.065, 9.735, 9.783], [6.96, 10.434, 7.444], [0.975, 5.711, 12.208], [5.672, 6.67, 7.728], [6.789, 10.482, 5.823], [5.194, 10.15, 5.583], [2.524, 1.46, 9.63], [4.189, 9.538, 9.614], [5.534, 3.272, 6.489], [9.186, 10.163, 10.543], [0.074, 8.82, 5.787], [6.182, 8.06, 8.423], [6.534, 6.389, 6.396], [7.602, 4.289, 5.212], [2.514, 9.981, 5.881], [3.943, 3.288, 6.133], [4.594, 0.442, 13.144], [9.007, 8.393, 5.99], [5.714, 1.27, 14.159], [3.984, 0.674, 7.738], [2.973, 6.073, 6.302], [8.116, 2.613, 7.114], [3.692, 1.853, 5.379], [0.642, 2.86, 11.458], [1.741, 4.282, 9.4], [9.042, 3.619, 7.962], [3.614, 4.779, 5.479], [7.008, 1.477, 5.179], [4.409, 6.797, 10.19], [8.846, 6.849, 5.437], [8.858, 5.951, 11.237], [8.485, 3.524, 12.031], [8.65, 8.45, 7.588], [5.913, 5.393, 8.696], [3.849, 0.604, 9.338], [9.256, 1.211, 10.975], [9.511, 2.796, 10.984], [4.45, 1.626, 12.005], [5.17, 5.358, 10.166], [7.631, 5.53, 13.544], [4.112, 4.213, 10.634], [7.038, 2.917, 5.948], [7.86, 9.863, 9.693], [1.665, 5.462, 7.053], [7.282, 1.21, 13.743], [1.454, 6.053, 21.493], [8.68, 2.588, 16.126], [2.023, 4.962, 17.647], [9.094, 7.795, 19.484], [6.374, 0.799, 19.679], [1.895, 1.194, 13.887], [9.138, 2.543, 21.439], [5.136, 9.51, 17.814], [1.449, 2.554, 21.498], [9.424, 0.862, 17.418], [4.261, 7.75, 17.161], [5.322, 4.098, 16.744], [1.494, 9.92, 15.127], [1.447, 9.556, 21.499], [7.846, 4.294, 21.066], [7.217, 6.251, 15.326], [10.255, 9.565, 17.863], [5.583, 7.76, 15.469], [10.114, 7.581, 12.886], [7.281, 4.769, 16.835], [9.094, 4.292, 19.481], [9.138, 9.54, 21.445], [6.373, 4.299, 19.676], [2.596, 7.805, 21.07], [1.124, 0.801, 19.682], [4.58, 0.769, 16.912], [3.844, 7.81, 19.483], [5.355, 2.383, 17.867], [3.186, 3.711, 16.652], [9.094, 0.791, 19.486], [6.373, 7.802, 19.678], [0.756, 4.296, 16.201], [9.062, 1.414, 14.514], [1.122, 7.804, 19.683], [5.258, 2.55, 19.965], [7.845, 7.795, 21.069], [8.182, 10.538, 16.111], [2.699, 0.974, 16.405], [2.594, 0.804, 21.073], [9.143, 6.039, 21.439], [10.509, 2.548, 19.968], [2.562, 6.625, 16.914], [6.697, 2.547, 21.493], [3.89, 9.556, 21.444], [3.263, 9.028, 15.874], [10.549, 5.953, 17.936], [9.684, 7.691, 17.13], [4.079, 8.44, 13.929], [9.268, 4.289, 17.083], [5.38, 2.636, 12.887], [7.759, 7.925, 16.719], [1.703, 2.567, 15.577], [3.845, 4.302, 19.48], [3.895, 6.054, 21.434], [3.892, 2.557, 21.442], [10.511, 6.048, 19.967], [0.424, 8.222, 15.657], [10.512, 2.676, 13.882], [9.226, 5.999, 15.816], [10.507, 9.551, 19.971], [7.843, 0.794, 21.07], [10.394, 2.64, 17.948], [6.701, 6.048, 21.49], [5.262, 6.051, 19.962], [5.468, 4.983, 14.982], [1.123, 4.299, 19.682], [5.146, 2.206, 15.401], [10.755, 0.995, 15.911], [2.599, 4.302, 21.068], [5.257, 9.551, 19.969], [6.696, 9.547, 21.497], [3.844, 0.808, 19.487], [2.951, 2.375, 11.959], [1.281, 6.605, 14.189], [4.262, 4.592, 13.177], [2.274, 3.718, 13.879], [7.047, 9.203, 15.631], [5.674, 10.364, 15.257], [2.576, 3.105, 10.304], [2.256, 8.332, 10.525], [7.871, 8.42, 14.193], [2.124, 8.773, 13.624]]}, "notes_on_the_results": {"known_limit": "Where our DFT code holds a lanthanide's 4f shell in the core, it uses pslibrary's PAW files with an added f projector. That projector was set by agreement with VASP, so a repeat in VASP isn't wholly independent. "}, "run_times": ["melt and quench of 2 cells with the learned potential PET-MAD, 64 runs (154 atoms): 1,965 to 4,939 s each on 4 vCPUs (AMD EPYC, Intel Xeon).", "r²SCAN relaxation in our DFT code, 126 runs (154 atoms): 100 to 594 s each on 16 vCPUs (AMD EPYC, Intel Xeon).", "HSE06 single point in our DFT code, 4 runs (154 atoms): 413 to 609 s each on 16 vCPUs (AMD EPYC)."]}